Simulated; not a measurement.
{"formula": "C7H13N3", "space_group": "P-1", "property": "refractive index and optical absorption", "method": {"name": "r²SCAN+rVV10 by independent particles, moved to HSE06's gap, without excitons, local fields, phonons or spin–orbit coupling", "program": "dft", "known_error": "In our tests on three crystals of molecules or rare-gas atoms the refractive index was 6 to 9% too high, partly because their relaxed cells are denser than the measured ones."}, "notes": ["Local fields, which are strong in a molecule or a molecular ion, would lower the index most along its bonds, and can halve the birefringence.", "The onsets rest on HSE06's gap, which is too narrow in such crystals, and leave out excitons, which lower a real edge and so take back much of that error, or reverse it. In our two tests, that gap lay 0.3 and 0.4 eV above the measured edge of absorption.", "Coordinates of k are in the reciprocal axes of the conventional cell.", "The remaining notes are on the crystal's structure and ground state.", "In a crystal of molecules, the gap in r²SCAN+rVV10 was typically 35 to 45% narrower than by G₀W₀ in our tests."], "structure": {"cell": {"a": 5.659, "b": 8.366, "c": 8.379, "alpha": 68.2, "beta": 75.84, "gamma": 72.3}, "sites": [["C", "2i", 0.0134, 0.2732, 0.1567], ["C", "2i", 0.113, 0.255, 0.6725], ["C", "2i", 0.1683, 0.6679, 0.2991], ["C", "2i", 0.1768, 0.9507, 0.6772], ["C", "2i", 0.262, 0.657, 0.7733], ["C", "2i", 0.2769, 0.9643, 0.2107], ["C", "2i", 0.3067, 0.8006, 0.1616], ["H", "2i", 0.0629, 0.3362, 0.017], ["H", "2i", 0.1442, 0.2875, 0.2253], ["H", "2i", 0.1803, 0.2006, 0.799], ["H", "2i", 0.2026, 0.5499, 0.2611], ["H", "2i", 0.2403, 0.6252, 0.4222], ["H", "2i", 0.2096, 0.3591, 0.5901], ["H", "2i", 0.2387, 0.8415, 0.0373], ["H", "2i", 0.3532, 0.1325, 0.4991], ["H", "2i", 0.2821, 0.561, 0.7079], ["H", "2i", 0.3213, 0.9246, 0.3424], ["H", "2i", 0.376, 0.5895, 0.8793], ["H", "2i", 0.409, 0.0414, 0.1225], ["H", "2i", 0.5066, 0.7372, 0.1427], ["N", "2i", 0.0275, 0.0845, 0.197], ["N", "2i", 0.1898, 0.121, 0.5856], ["N", "2i", 0.3494, 0.8138, 0.6541]], "relaxed_in": "r²SCAN+rVV10", "starting_structure": "a measured one from the Crystallography Open Database"}, "values": {"refractive_index_at_long_wavelengths": 1.66, "electronic_permittivity": 2.77, "refractive_index_at_589_nm": 1.68, "refractive_index_at_589_nm_by_polarisation": {"at 28° from c": 1.6, "at 47° from a": 1.69, "at 34° from b": 1.75}, "birefringence_at_long_wavelengths": 0.14, "birefringence_at_589_nm": 0.153, "abbe_number": 48, "onset_of_direct_absorption_at_1_per_μm_eV": 5.42, "onset_above_band_gap_eV": 0.23, "onset_of_direct_absorption_at_10_per_μm_eV": 5.75, "direct_absorption_at_589_nm_per_μm": 0, "efficiency_of_an_ideal_solar_cell_0.5_μm_thick_by_direct_absorption_percent": 0.0}, "ground_state": {"method": "r²SCAN+rVV10", "program": "dft", "energy_above_hull_meV_per_atom": 132, "magnetic_order": "none"}, "notes_on_the_results": {"notes": ["Every transition is moved up by 1.02 eV, which makes the least direct gap 5.28 eV, as in HSE06. The band gap in HSE06 is 5.20 eV, and without phonons nothing is absorbed between the two.", "The transition across r²SCAN+rVV10's least direct gap, at the zone-boundary point k = (0, 0.5, 0), is forbidden or nearly so: its Kane energy 2|p|²/m is under 0.01 eV. The first transition at that point whose mean Kane energy is 1 eV or more lies 1.20 eV higher.", "Some polarisation reaches 1 per μm at 5.40 eV, and at 5.87 eV all of them do, a spread of 0.47 eV. The first polarisation lies at 44° from b and the last at 37° from c, 89° apart.", "Up to 12 eV, the mean ε₂, smoothed by 0.1 eV, has peaks of 1.5 at 6.0 eV and 1.4 at 6.9 eV.", "The remaining notes are on the crystal's structure and ground state.", "Its volume ends 8% smaller than in the measured structure from which it began. The calculation leaves out thermal and zero-point expansion."]}, "run_times": {"this_property": ["HSE06 single point with band energies (46 atoms, 18 k-points, bands at 6 k-points): 18 s on 16 vCPUs (AMD EPYC).", "r²SCAN+rVV10 single point with independent-particle optics (46 atoms, 60 k-points, 152 bands, k·p interpolation between the k-points): 29 s on 16 vCPUs (AMD EPYC).", "r²SCAN+rVV10 single point with independent-particle optics (46 atoms, 60 k-points, 1 k-point for the optics, 65 empty bands): 20 s on 16 vCPUs (AMD EPYC).", "Together these used 18 vCPU-minutes."]}}